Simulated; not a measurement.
{"subject": "A step of wet etching: the Ge–H bond of Ge(GeH₃)(OH)₂–H, attacked in water by F⁻, with 3 further water molecules", "context": "The cluster is a free molecule that stands for one site of germanium, with no lattice to hold it. The etchant is met in ammonium fluoride and buffered HF. Clusters and etchants are crossed systematically, so this needn't be a workable etch, and one step's rate isn't a film's etch rate.", "cluster_smiles": "[OH][Ge:1]([OH])([GeH3])[H:2]", "etchant_smiles": "[F-:3]", "numbered_atoms": "1 is the centre, 2 leaves it, and 3 or an atom like it attacks. Protons on N, O, S and halogens are free to move, so the names are of the starting forms.", "total_charge": -1, "method": {"search": "A learned potential (OrbMol-v2), with a correction for the solvent that we fitted to DFT, searched at random for the complexes, intermediates and saddles, with protons passing directly or by way of the other molecules. It kept only paths on which the named etchant breaks the named bond, though a water may bind the centre too, and which leave the cluster's other bonds whole. So an attack by another of the molecules, on another bond or on a capping group may be faster. Most of that search ran on a quicker network that we taught to copy the potential, which then refined the lowest. All structures are closed shells, so no path by way of radicals, or of the solid's own electrons and holes, was searched.", "structures_and_vibrations": "B3LYP-D4 in PySCF, in a C-PCM continuum of water with SMD's radii (but at least 2 Å for metals), then converged the lowest candidates, followed each saddle downhill to both its ends by relaxations in short steps, and gave the vibrations, by differences of its forces. Its basis is def2-SVP on H to F, and def2-TZVP on heavier atoms without the main groups' f functions, with diffuse functions on N, chalcogens and halogens. Every structure, vibration and energy here is from DFT or beyond. ", "energies": "Final energies are single points by PySCF, in the def2-TZVPD basis with density fitting, in SMD's continuum of water at 25 °C, with SMD18's radii for Br and I and at least 2 Å for each metal. Elements past Kr have def2's scalar-relativistic core potentials, and there is no other relativity, no spin–orbit coupling and no counterpoise correction. The second continuum is C-PCM, with 1.2 times the van der Waals radii (1.32 Å for H, and at least 2.4 Å for metals) and no surface tensions. The values in a vacuum are on the same structures. There most ions with two or more negative charges don't bind their last electrons, which only the basis holds in. CCSD(T) is a composite estimate of its basis limit in a vacuum, with ωB97M-V's solvation energy added: Hartree–Fock in quadruple zeta, MP2's correlation extrapolated from triple and quadruple zeta (both by PySCF), and Psi4's DLPNO-CCSD(T) less its local MP2 in triple zeta, with its normal cut-offs, but for a tight one on pairs and looser ones on triples. The bases are jun-cc-pV(n+d)Z for H, B to F and Al to Cl, cc-pwCVnZ for the d block, and aug-cc-pwCVnZ less its highest diffuse shell for the heavier p block, with core potentials from Cu on. The d block's outer cores and the heavier p block's d shells are correlated, and other cores are frozen. On 14 small reactions of ours, the local approximation was 0.014 eV (0.6% of their mean size) from canonical CCSD(T) on average, and at most 0.04 eV (3%), and bound every complex a little too weakly.", "charges_and_bond_orders": "Charges, Wiberg's bond orders (both in intrinsic atomic orbitals) and frontier levels are ωB97M-V's in SMD. Atoms are numbered by their lines in that point's own structure, and angles are in degrees.", "free_energies": "A free energy adds to each method's energy the zero-point and thermal terms of a rigid rotor and harmonic oscillator, with Grimme's free-rotor entropy for soft modes, at 1 mol/L. Each state is the lowest arrangement that was found for it, with no symmetry number or entropy of conformers, so values are for one bond. Changes of conformer and of hydrogen bonds, the moves of protons away from an intermediate's centre or within the reactants' and products' complexes, and a metal's uptake of water are all taken to be fast.", "barriers_and_rates": "The barrier is the largest rise in free energy along the path, from the separate reactants, their complex, or any intermediate that is reached before that rise's top. B3LYP-D4, with estimated thermal terms, judges which minima off the path are so reached. But where such a minimum seemed deep enough to raise the barrier, and its way in lay within about 30 kJ/mol of that top, ωB97M-V at 25 °C settles it for all methods. Every method's barrier is along the path that is lowest by ωB97M-V, which needn't be its own lowest. Rates are Eyring's, with no tunnelling or recrossing. The continuum is that of pure water at 25 °C at every temperature, which is a rough stand-in for a hot or concentrated bath, and its own entropy is counted in the energy. Bringing molecules together costs a gas's entropy here, so a barrier from the separate reactants probably grows too fast with temperature, by roughly 15 kJ/mol in 100 K, and these rates give no reliable activation energy."}, "known_errors": "These calculations missed their check against measurements, in every method. On 31 measured rates of molecules in water, ωB97M-V's barriers are 13 kJ/mol (17%) off on average, which is over a hundredfold in rate. It orders 49 of 53 clearly different pairs of molecules' rates rightly, but its differences are about as far off as the measured ones are large. Against 19 etch rates of Si, Ge and their compounds, each taken as one site's barrier, it's 27 kJ/mol (30%) off, and orders only 16 of 21 clear pairs rightly, so it doesn't predict selectivities. Its 22 activation energies are 30 kJ/mol (51%) too low on average. No molecule tested an oxidation, fluoride's attack on Si, or any bond of Si or Ge but Si–O, and nothing tested HfO₂, ZrO₂, a low-k film or any III–V compound but AlN. For bonds of Ge, ωB97M-V rightly makes SiGe slower than Si in TMAH, but with a barrier 40 kJ/mol (46%) too high. That of Ge in H₂O₂ is 57 (83%) too high, which wrongly makes it slower than Si there, though it really etches far faster. In our own tests, three new searches in place of the one, with an earlier and less thorough way of following them up, moved 102 barriers by 4 kJ/mol (6%) on average, 13 of them by over 10, and by at most 26. Converging and vibrating the structures again in a triple-zeta basis on every atom moved 21 smaller cases' barriers by 1.2 kJ/mol (1.4%) on average, and by at most 4. The forces leave out the grid's response. Adding it, on a finer grid, moved 34 structures' free energies by 0.3 kJ/mol on average (0.4% of a typical barrier), and by at most 3.", "separate_reactants": {"about": "The zero of every level is the cluster alone at 1 mol/L, and the etchant together with its waters at 1 mol/L, each in the continuum.", "cluster": {"centre": "Ge2", "centre's_charge": 1.05, "centre's_neighbours": [{"atoms": "Ge2–H6", "group": "H, which leaves", "length_ang": 1.534, "bond_order": 0.93, "charge": -0.1}, {"atoms": "Ge2–O1", "group": "OH", "length_ang": 1.823, "bond_order": 0.74, "charge": -0.89, "hydrogen_bonds_accepted": 0, "angle_from_the_leaving_atom": 103}, {"atoms": "Ge2–O3", "group": "OH", "length_ang": 1.823, "bond_order": 0.74, "charge": -0.89, "hydrogen_bonds_accepted": 0, "angle_from_the_leaving_atom": 103}, {"atoms": "Ge2–Ge4", "group": "GeH₃", "length_ang": 2.439, "bond_order": 0.94, "charge": 0.25, "angle_from_the_leaving_atom": 121}], "highest_filled_eV": -9.793, "lowest_empty_eV": 1.009}, "etchant_with_its_waters": {"molecules": "F⁻ + 3 H₂O", "highest_filled_eV": -11.043, "imaginary_modes_counted_as_real_per_cm": ["44i"]}}, "mechanism": "associative: the centre takes a new group, and the bond breaks afterwards", "lowest_path_found": [{"point": "the reactants' complex", "molecules": "Ge₂H₆O₂ + F⁻ + 3 H₂O", "free_energy_at_25_C_kJ_per_mol": {"ωB97M-V": 29.4, "PBE0-D3(BJ)": 25.9, "r²SCAN-D4": 20.6, "LC-ωPBE-D3(BJ)": 33.3, "ωB97M-V in C-PCM": 23.4}, "energy_without_thermal_terms_by_ωB97M-V_kJ_per_mol": -48.8, "centre": "Ge2", "centre's_charge": 1.04, "centre's_neighbours": [{"atoms": "Ge2–H5", "group": "H, which leaves", "length_ang": 1.537, "bond_order": 0.92, "charge": -0.1}, {"atoms": "Ge2–O1", "group": "OH", "length_ang": 1.819, "bond_order": 0.75, "charge": -0.88, "hydrogen_bonds_accepted": 1, "angle_from_the_leaving_atom": 105}, {"atoms": "Ge2–O3", "group": "OH", "length_ang": 1.81, "bond_order": 0.77, "charge": -0.91, "hydrogen_bonds_accepted": 0, "angle_from_the_leaving_atom": 104}, {"atoms": "Ge2–Ge4", "group": "GeH₃", "length_ang": 2.44, "bond_order": 0.93, "charge": 0.23, "angle_from_the_leaving_atom": 119}]}, {"point": "saddle 1", "what": "Between the two ends of its descents, Ge2–F6 forms.", "unstable_mode_per_cm": "61i", "that_mode_mostly_changes": ["Ge2–F6"], "free_energy_at_25_C_kJ_per_mol": {"ωB97M-V": 49.2, "PBE0-D3(BJ)": 50.7, "r²SCAN-D4": 45.1, "LC-ωPBE-D3(BJ)": 54.2, "ωB97M-V in C-PCM": 38.0}, "energy_without_thermal_terms_by_ωB97M-V_kJ_per_mol": -21.3, "centre": "Ge2", "centre's_charge": 1.05, "centre's_neighbours": [{"atoms": "Ge2–H5", "group": "H, which leaves", "length_ang": 1.537, "bond_order": 0.91, "charge": -0.11}, {"atoms": "Ge2–O1", "group": "OH", "length_ang": 1.831, "bond_order": 0.69, "charge": -0.87, "hydrogen_bonds_accepted": 1, "angle_from_the_leaving_atom": 110}, {"atoms": "Ge2–O3", "group": "OH", "length_ang": 1.839, "bond_order": 0.71, "charge": -0.91, "hydrogen_bonds_accepted": 0, "angle_from_the_leaving_atom": 101}, {"atoms": "Ge2–Ge4", "group": "GeH₃", "length_ang": 2.433, "bond_order": 0.93, "charge": 0.24, "angle_from_the_leaving_atom": 121}, {"atoms": "Ge2–F6", "group": "F", "length_ang": 2.605, "bond_order": 0.1, "charge": -0.74, "hydrogen_bonds_accepted": 2, "angle_from_the_leaving_atom": 81}]}, {"point": "intermediate 1", "what": "an adduct", "molecules": "Ge₂H₆O₂F⁻ + 3 H₂O", "free_energy_at_25_C_kJ_per_mol": {"ωB97M-V": 42.3, "PBE0-D3(BJ)": 47.0, "r²SCAN-D4": 38.2, "LC-ωPBE-D3(BJ)": 51.3, "ωB97M-V in C-PCM": 28.2}, "energy_without_thermal_terms_by_ωB97M-V_kJ_per_mol": -30.8, "centre": "Ge2", "centre's_charge": 1.06, "centre's_neighbours": [{"atoms": "Ge2–H5", "group": "H, which leaves", "length_ang": 1.54, "bond_order": 0.89, "charge": -0.13}, {"atoms": "Ge2–O1", "group": "OH", "length_ang": 1.919, "bond_order": 0.57, "charge": -0.89, "hydrogen_bonds_accepted": 1, "angle_from_the_leaving_atom": 97}, {"atoms": "Ge2–O3", "group": "OH", "length_ang": 1.839, "bond_order": 0.69, "charge": -0.86, "hydrogen_bonds_accepted": 1, "angle_from_the_leaving_atom": 113}, {"atoms": "Ge2–Ge4", "group": "GeH₃", "length_ang": 2.43, "bond_order": 0.93, "charge": 0.24, "angle_from_the_leaving_atom": 127}, {"atoms": "Ge2–F6", "group": "F", "length_ang": 2.114, "bond_order": 0.29, "charge": -0.69, "hydrogen_bonds_accepted": 1, "angle_from_the_leaving_atom": 85}]}, {"point": "saddle 2", "what": "Between the two ends of its descents, Ge2–H5 breaks.", "unstable_mode_per_cm": "70i", "that_mode_mostly_changes": ["Ge2–H5"], "free_energy_at_25_C_kJ_per_mol": {"ωB97M-V": 133.5, "PBE0-D3(BJ)": 127.5, "r²SCAN-D4": 118.1, "LC-ωPBE-D3(BJ)": 142.2, "ωB97M-V in C-PCM": 126.0}, "energy_without_thermal_terms_by_ωB97M-V_kJ_per_mol": 75.3, "centre": "Ge2", "centre's_charge": 1.37, "centre's_neighbours": [{"atoms": "Ge2–H5", "group": "H, which leaves", "length_ang": 2.968, "bond_order": 0.06, "charge": -0.48}, {"atoms": "Ge2–O1", "group": "OH", "length_ang": 1.792, "bond_order": 0.78, "charge": -0.9, "hydrogen_bonds_accepted": 0, "angle_from_the_leaving_atom": 84}, {"atoms": "Ge2–O3", "group": "OH", "length_ang": 1.791, "bond_order": 0.78, "charge": -0.9, "hydrogen_bonds_accepted": 0, "angle_from_the_leaving_atom": 84}, {"atoms": "Ge2–Ge4", "group": "GeH₃", "length_ang": 2.438, "bond_order": 0.9, "charge": 0.26, "angle_from_the_leaving_atom": 70}, {"atoms": "Ge2–F6", "group": "F", "length_ang": 1.804, "bond_order": 0.57, "charge": -0.61, "hydrogen_bonds_accepted": 0, "angle_from_the_leaving_atom": 178}]}, {"point": "intermediate 2", "what": "an intermediate with the bond broken and a new group on the centre", "molecules": "Ge₂H₅O₂F + H⁻ + 3 H₂O", "free_energy_at_25_C_kJ_per_mol": {"ωB97M-V": 133.1, "PBE0-D3(BJ)": 126.7, "r²SCAN-D4": 116.3, "LC-ωPBE-D3(BJ)": 142.4, "ωB97M-V in C-PCM": 126.8}, "energy_without_thermal_terms_by_ωB97M-V_kJ_per_mol": 69.7, "centre": "Ge2", "centre's_charge": 1.39, "centre's_neighbours": [{"atoms": "Ge2–H5", "group": "H, which leaves", "length_ang": 3.523, "bond_order": 0, "charge": -0.54}, {"atoms": "Ge2–O1", "group": "OH", "length_ang": 1.778, "bond_order": 0.82, "charge": -0.91, "hydrogen_bonds_accepted": 0, "angle_from_the_leaving_atom": 39}, {"atoms": "Ge2–O3", "group": "OH", "length_ang": 1.795, "bond_order": 0.77, "charge": -0.87, "hydrogen_bonds_accepted": 1, "angle_from_the_leaving_atom": 79}, {"atoms": "Ge2–Ge4", "group": "GeH₃", "length_ang": 2.437, "bond_order": 0.91, "charge": 0.28, "angle_from_the_leaving_atom": 115}, {"atoms": "Ge2–F6", "group": "F", "length_ang": 1.803, "bond_order": 0.58, "charge": -0.6, "hydrogen_bonds_accepted": 0, "angle_from_the_leaving_atom": 132}], "imaginary_modes_counted_as_real_per_cm": ["16i"]}, {"point": "saddle 3", "what": "Between the two ends of its descents, H16 moves from O7 to H5 and H20 moves from O1 to O7.", "unstable_mode_per_cm": "1109i", "that_mode_mostly_changes": ["O7–H16", "H5–H16"], "free_energy_at_25_C_kJ_per_mol": {"ωB97M-V": 146.3, "PBE0-D3(BJ)": 137.0, "r²SCAN-D4": 122.4, "LC-ωPBE-D3(BJ)": 154.1, "ωB97M-V in C-PCM": 138.6}, "energy_without_thermal_terms_by_ωB97M-V_kJ_per_mol": 92.0, "centre": "Ge2", "centre's_charge": 1.37, "centre's_neighbours": [{"atoms": "Ge2–H5", "group": "H₂, which leaves", "length_ang": 3.667, "bond_order": 0, "charge": -0.38}, {"atoms": "Ge2–O1", "group": "OH", "length_ang": 1.779, "bond_order": 0.82, "charge": -0.89, "hydrogen_bonds_accepted": 1, "angle_from_the_leaving_atom": 72}, {"atoms": "Ge2–O3", "group": "OH", "length_ang": 1.79, "bond_order": 0.8, "charge": -0.89, "hydrogen_bonds_accepted": 0, "angle_from_the_leaving_atom": 40}, {"atoms": "Ge2–Ge4", "group": "GeH₃", "length_ang": 2.432, "bond_order": 0.93, "charge": 0.3, "angle_from_the_leaving_atom": 145}, {"atoms": "Ge2–F6", "group": "F", "length_ang": 1.809, "bond_order": 0.57, "charge": -0.61, "hydrogen_bonds_accepted": 0, "angle_from_the_leaving_atom": 101}], "other_changing_bonds": [{"atoms": "O1–H20", "length_ang": 1.033, "bond_order": 0.65}, {"atoms": "H5–H16", "length_ang": 1.01, "bond_order": 0.51}, {"atoms": "O7–H16", "length_ang": 1.256, "bond_order": 0.39}, {"atoms": "O7–H20", "length_ang": 1.538, "bond_order": 0.2}]}, {"point": "the products' complex", "molecules": "Ge₂H₆O₃F⁻ + H₂ + 2 H₂O", "free_energy_at_25_C_kJ_per_mol": {"ωB97M-V": 8.8, "PBE0-D3(BJ)": 21.9, "r²SCAN-D4": 2.0, "LC-ωPBE-D3(BJ)": 20.5, "ωB97M-V in C-PCM": -5.9}, "energy_without_thermal_terms_by_ωB97M-V_kJ_per_mol": -40.7, "centre": "Ge2", "centre's_charge": 1.37, "centre's_neighbours": [{"atoms": "Ge2–H5", "group": "H₂, which leaves", "length_ang": 3.888, "bond_order": 0, "charge": 0.0}, {"atoms": "Ge2–O1", "group": "OH", "length_ang": 1.839, "bond_order": 0.67, "charge": -0.86, "hydrogen_bonds_accepted": 1}, {"atoms": "Ge2–O3", "group": "OH", "length_ang": 1.826, "bond_order": 0.71, "charge": -0.9, "hydrogen_bonds_accepted": 0}, {"atoms": "Ge2–Ge4", "group": "GeH₃", "length_ang": 2.434, "bond_order": 0.89, "charge": 0.22}, {"atoms": "Ge2–F6", "group": "F", "length_ang": 1.981, "bond_order": 0.38, "charge": -0.7, "hydrogen_bonds_accepted": 0}, {"atoms": "Ge2–O7", "group": "OH", "length_ang": 1.902, "bond_order": 0.57, "charge": -0.89, "hydrogen_bonds_accepted": 1}], "imaginary_modes_counted_as_real_per_cm": ["83i", "41i", "26i"]}], "barrier": {"at_25_C_kJ_per_mol": {"ωB97M-V": 146.3, "PBE0-D3(BJ)": 137.0, "r²SCAN-D4": 122.4, "LC-ωPBE-D3(BJ)": 154.1, "ωB97M-V in C-PCM": 138.6}, "range_over_the_methods_kJ_per_mol": 31.7, "that_range_as_percent_of_ωB97M-V's_barrier": 22, "by_ωB97M-V_it_runs": "from the separate reactants to saddle 3", "its_parts_by_ωB97M-V_kJ_per_mol": {"energy_in_a_vacuum": 18.3, "the_continuum": 73.7, "zero_point_energy": -5.7, "thermal_enthalpy": -4.3, "minus_T_times_entropy": 64.2}, "the_same_rise_by_the_structures'_B3LYP-D4_kJ_per_mol": 148.3}, "rates": [{"celsius": 25, "barrier_by_ωB97M-V_kJ_per_mol": 146.3, "log10_of_the_rate_per_second_with_1_mol_per_L_of_etchant": {"ωB97M-V": -12.8, "PBE0-D3(BJ)": -11.2, "r²SCAN-D4": -8.7, "LC-ωPBE-D3(BJ)": -14.2, "ωB97M-V in C-PCM": -11.5}, "log10_of_the_dilute_rate_constant_from_the_separate_reactants_by_ωB97M-V_L_per_mol_s": -12.8}, {"celsius": 80, "barrier_by_ωB97M-V_kJ_per_mol": 158.0, "log10_of_the_rate_per_second_with_1_mol_per_L_of_etchant": {"ωB97M-V": -10.5, "PBE0-D3(BJ)": -9.1, "r²SCAN-D4": -7.0, "LC-ωPBE-D3(BJ)": -11.7, "ωB97M-V in C-PCM": -9.4}}], "another_path": {"mechanism": "associative: the centre takes a new group, and the bond breaks afterwards", "points": ["the reactants' complex", "saddle 1", "intermediate 1", {"point": "saddle 4", "what": "Between the two ends of its descents, Ge2–H5 breaks, H11 moves from O3 to O7 and H16 moves from O7 to H5.", "unstable_mode_per_cm": "757i", "that_mode_mostly_changes": ["O7–H16", "H5–H16"], "free_energy_at_25_C_kJ_per_mol": {"ωB97M-V": 149.9, "PBE0-D3(BJ)": 139.5, "r²SCAN-D4": 121.0, "LC-ωPBE-D3(BJ)": 157.9, "ωB97M-V in C-PCM": 132.9}, "energy_without_thermal_terms_by_ωB97M-V_kJ_per_mol": 85.9, "centre": "Ge2", "centre's_charge": 1.3, "centre's_neighbours": [{"atoms": "Ge2–H5", "group": "H₂, which leaves", "length_ang": 2.085, "bond_order": 0.22, "charge": -0.27}, {"atoms": "Ge2–O1", "group": "OH", "length_ang": 1.801, "bond_order": 0.76, "charge": -0.91, "hydrogen_bonds_accepted": 0, "angle_from_the_leaving_atom": 87}, {"atoms": "Ge2–O3", "group": "OH", "length_ang": 1.804, "bond_order": 0.76, "charge": -0.91, "hydrogen_bonds_accepted": 0, "angle_from_the_leaving_atom": 87}, {"atoms": "Ge2–Ge4", "group": "GeH₃", "length_ang": 2.435, "bond_order": 0.9, "charge": 0.26, "angle_from_the_leaving_atom": 81}, {"atoms": "Ge2–F6", "group": "F", "length_ang": 1.849, "bond_order": 0.5, "charge": -0.65, "hydrogen_bonds_accepted": 0, "angle_from_the_leaving_atom": 179}], "other_changing_bonds": [{"atoms": "H5–H16", "length_ang": 0.957, "bond_order": 0.53}, {"atoms": "O7–H16", "length_ang": 1.32, "bond_order": 0.34}]}, "the products' complex"], "barrier_at_25_C_kJ_per_mol": {"ωB97M-V": 149.9, "PBE0-D3(BJ)": 139.5, "r²SCAN-D4": 121.0, "LC-ωPBE-D3(BJ)": 157.9, "ωB97M-V in C-PCM": 132.9}}, "net_reaction": {"about": "That bond's reaction with the neutral reagent, between separate molecules in the continuum with no explicit water, each at 1 mol/L but for water, which is pure. Against eight measured equilibria, ωB97M-V's net reactions are 28 kJ/mol (109%) too favourable for the four in which HF replaces a borate's OH, and 6 (47%) off on average for the rest. Against the NBS tables (Wagman et al., J. Phys. Chem. Ref. Data 11, Suppl. 2, 1982), ωB97M-V in SMD hydrates a lone HF 14 kJ/mol (43%) too weakly, and a water 4 kJ/mol (16%) too strongly, which by itself makes the side with HF too high.", "smiles": "F + [OH][GeH]([OH])[GeH3] >> [H][H] + [OH][Ge]([OH])([F])[GeH3]", "free_energy_at_25_C_kJ_per_mol": {"ωB97M-V": -57.3, "PBE0-D3(BJ)": -48.9, "r²SCAN-D4": -64.4, "LC-ωPBE-D3(BJ)": -51.9, "CCSD(T)": -51.0, "ωB97M-V in C-PCM": -57.8}, "energy_without_thermal_terms_by_ωB97M-V_kJ_per_mol": -54.0}, "other_saddles_or_held_points": {"about": "These are the structures' own B3LYP-D4 energies, with no thermal terms, above the reactants' complex. None is on the paths above.", "list": [{"between": ["the reactants' complex", "the products' complex"], "is_a_saddle": true, "energy_kJ_per_mol": 151.0, "changing_bonds_ang": ["Ge–H 2.13", "Ge–F 1.86", "O–H 1.02", "H–H 0.92", "O–H 1.57", "O–H 1.39"]}]}, "starts_in_the_search": 9155, "series": ["Ge–H, with OH or GeH₃ on the centre, in which what changes is the number of GeH₃ groups on the centre", "Ge(GeH₃)–H, with H or OH on the centre, in which what changes is the number of OH groups on the centre", "Ge(GeH₃)(OH)₂–H with each etchant"], "structures_ang": {"the separate cluster": ["O -1.047 -1.792 -0.688", "Ge -0.960 -0.060 -0.128", "O -1.459 -0.061 1.626", "Ge 1.295 0.834 -0.391", "H -0.234 -2.281 -0.481", "H -2.161 0.590 -0.828", "H -0.713 -0.266 2.212", "H 1.329 2.286 0.114", "H 2.259 -0.032 0.440", "H 1.692 0.783 -1.876"], "the reactants' complex": ["O -1.454 0.535 1.188", "Ge -1.371 -1.191 0.620", "O -1.409 -1.161 -1.189", "Ge 0.672 -2.243 1.439", "H -2.733 -1.791 1.003", "F 1.032 2.157 -1.226", "O 1.002 -0.244 -2.132", "O 1.087 1.573 1.282", "O -1.597 2.422 -0.969", "H -0.541 0.905 1.301", "H -0.545 -0.850 -1.562", "H 1.895 -1.465 0.919", "H 0.680 -2.232 2.979", "H 0.740 -3.698 0.939", "H 1.039 -0.200 -3.098", "H 1.038 0.710 -1.821", "H 1.129 1.807 0.308", "H 1.692 0.823 1.386", "H -0.619 2.371 -1.119", "H -1.738 1.773 -0.250"], "saddle 1": ["O -1.535 -1.416 0.123", "Ge -1.546 -0.191 1.484", "O -3.253 0.463 1.288", "Ge 0.025 1.643 1.180", "H -1.670 -0.911 2.836", "F 0.699 -1.513 1.443", "O 1.606 -0.069 -2.536", "O -1.201 -0.220 -2.365", "O 2.561 -1.109 -0.211", "H -0.658 -1.836 0.266", "H -3.307 1.117 0.574", "H -0.731 2.987 1.227", "H 0.731 1.515 -0.178", "H 1.074 1.625 2.307", "H 1.828 0.874 -2.520", "H 1.956 -0.424 -1.676", "H -0.222 -0.159 -2.431", "H -1.356 -0.638 -1.487", "H 3.177 -0.488 0.205", "H 1.823 -1.252 0.472"], "intermediate 1": ["O -0.798 -0.153 2.039", "Ge 0.789 -0.312 0.973", "O 0.008 -1.566 -0.123", "Ge 0.810 1.992 0.203", "H 1.679 -0.938 2.063", "F 2.506 -0.485 -0.249", "O -2.146 -0.409 -1.446", "O -2.863 1.063 0.854", "O 2.118 -2.295 -2.048", "H -1.023 -0.988 2.477", "H 0.632 -1.893 -0.801", "H 2.151 2.660 0.573", "H -0.333 2.834 0.809", "H 0.672 2.012 -1.333", "H -1.373 -0.857 -1.028", "H -2.484 0.163 -0.723", "H -2.108 0.615 1.333", "H -2.577 1.984 0.761", "H 1.940 -1.864 -2.897", "H 2.401 -1.561 -1.438"], "saddle 2": ["O 0.226 0.582 -2.578", "Ge 1.418 0.123 -1.322", "O 2.077 1.597 -0.548", "Ge 1.065 -1.897 -0.003", "H -0.852 0.513 0.550", "F 2.807 -0.159 -2.439", "O -2.269 0.438 -1.433", "O -1.925 -0.939 2.289", "O 0.628 2.032 1.744", "H 0.202 2.903 1.755", "H 1.607 1.818 0.297", "H 2.118 -2.932 -0.443", "H -0.352 -2.401 -0.298", "H 1.246 -1.527 1.473", "H -1.754 0.454 -0.558", "H -2.643 -0.456 -1.480", "H -1.345 -1.714 2.337", "H -1.493 -0.359 1.594", "H -0.055 1.417 1.310", "H -0.705 0.508 -2.248"], "intermediate 2": ["O -0.663 0.275 -1.947", "Ge 0.938 -0.060 -1.249", "O 1.325 1.156 0.013", "Ge 1.512 -2.337 -0.595", "H -2.292 0.975 -0.293", "F 1.998 0.430 -2.622", "O 0.666 -0.162 2.448", "O -1.777 -0.896 1.299", "O -0.777 2.809 0.416", "H -0.881 3.519 -0.235", "H 0.608 1.842 0.109", "H 1.795 -3.134 -1.876", "H 0.305 -2.909 0.158", "H 2.754 -2.266 0.304", "H 1.044 0.326 1.687", "H -0.214 -0.442 2.104", "H -1.540 -1.642 0.727", "H -1.997 -0.151 0.658", "H -1.447 2.105 0.136", "H -1.356 0.560 -1.243"], "saddle 3": ["O 0.458 -0.359 -1.414", "Ge -0.487 -1.492 -0.419", "O -1.508 -0.591 0.742", "Ge 0.762 -3.336 0.557", "H -1.796 1.886 0.152", "F -1.706 -2.152 -1.582", "O -0.893 1.767 -1.922", "O 0.308 2.541 1.518", "O 2.287 0.985 0.252", "H 1.728 0.466 -0.366", "H -1.635 0.362 0.490", "H 1.402 -4.118 -0.598", "H -0.237 -4.202 1.335", "H 1.823 -2.729 1.483", "H -0.303 2.534 -1.981", "H -1.393 1.857 -0.773", "H 0.134 2.246 2.426", "H -0.510 2.299 1.018", "H 1.635 1.539 0.735", "H -0.068 0.497 -1.654"], "the products' complex": ["O -1.348 -0.525 0.986", "Ge 0.486 -0.395 0.969", "O 1.157 0.342 2.499", "Ge 1.857 -1.461 -0.738", "H -1.823 2.587 1.915", "F 0.475 -2.121 1.940", "O 0.400 1.309 0.128", "O -0.251 1.191 -2.471", "O -2.251 -0.627 -1.659", "H -1.581 -1.347 1.447", "H 1.268 -0.370 3.149", "H 3.096 -2.093 -0.074", "H 1.037 -2.579 -1.409", "H 2.321 -0.463 -1.817", "H -0.184 1.920 0.605", "H 0.015 1.267 -1.511", "H -1.585 3.279 1.704", "H 0.495 0.739 -2.893", "H -1.590 -0.023 -2.063", "H -1.995 -0.630 -0.709"], "saddle 4": ["O -0.618 -0.956 1.749", "Ge 0.538 -1.534 0.495", "O -0.268 -1.916 -1.073", "Ge 2.944 -1.206 0.681", "H 0.645 0.444 -0.156", "F 0.407 -3.283 1.082", "O -0.633 0.579 -2.030", "O -1.573 1.629 1.637", "O -2.509 2.024 -0.900", "H -3.352 1.570 -1.046", "H -0.429 -1.082 -1.587", "H 3.653 -2.468 1.208", "H 3.173 -0.023 1.637", "H 3.461 -0.848 -0.723", "H -0.075 0.964 -2.723", "H 0.131 0.560 -0.954", "H -0.854 2.269 1.741", "H -1.932 1.798 0.727", "H -1.824 1.489 -1.412", "H -0.883 -0.009 1.648"]}, "run_times": ["search by a learned potential (OrbMol-v2) plus a model of solvation, 2 runs (10 to 20 atoms): 170 to 1,472 s each on 16 vCPUs (AMD EPYC, Intel Xeon).", "convergence of saddles, with the descents to their ends, by B3LYP-D4 in C-PCM water, in PySCF, 5 runs (20 atoms): 431 to 801 s each on 8 vCPUs (AMD EPYC, Intel Xeon).", "relaxation of the lowest candidates by B3LYP-D4 in C-PCM water, in PySCF, 5 runs (20 atoms): 82 to 419 s each on 8 vCPUs (AMD EPYC, Intel Xeon).", "vibrations by B3LYP-D4 in C-PCM water, in PySCF, 8 runs (20 atoms): 310 to 507 s each on 16 vCPUs (AMD EPYC, Intel Xeon).", "def2-TZVPD single points in PySCF, in four functionals in SMD water, and in ωB97M-V also in C-PCM and a vacuum, 14 runs (2 to 20 atoms): 5 to 537 s each on 4 vCPUs (AMD EPYC, Intel Xeon).", "search by a learned potential (OrbMol-v2) plus a model of solvation, 4 runs (2 to 10 atoms): 11 to 240 s each on 4 vCPUs (AMD EPYC).", "relaxation of the lowest candidates by B3LYP-D4 in C-PCM water, in PySCF, 5 runs (2 to 10 atoms): 12 to 233 s each on 4 vCPUs (AMD EPYC, Intel Xeon).", "vibrations by B3LYP-D4 in C-PCM water, in PySCF, 5 runs (2 to 10 atoms): 4 to 180 s each on 4 vCPUs (AMD EPYC, Intel Xeon)."]}